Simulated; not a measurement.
{"title": "Si₂H₆(g) → SiH₃* + SiH₃*, at the two atoms of one dimer (bare Si and bare Ge) on otherwise H-covered Si(001)-2×1", "sort": "dissociative adsorption", "process": "epitaxy on Si from the vapour, or its doping, pretreatment or contamination", "equation": "Si₂H₆(g) → SiH₃* + SiH₃*", "surface": "H-covered Si(001)-2×1: rows of dimers, eight to a cell. Each dangling bond bears H, except at the reacting site. The site is the two atoms of one dimer (Si and Ge), which are bare. What it costs to uncover a site isn't counted. In the equation, * marks a group on the surface.", "molecules": ["disilane"], "series": [{"series": "dissociative adsorption, as the site's atoms change (reaction: Si₂H₆(g) → SiH₃* + SiH₃*; crystal: Si; face: (001)-2×1; cover of the other sites: H; site: the two atoms of one dimer)", "what_changes": "the site's atoms", "here": "at the two atoms of one dimer (bare Si and bare Ge)"}, {"series": "dissociative adsorption, as the reaction changes (crystal: Si; face: (001)-2×1; cover of the other sites: H; at the two atoms of one dimer (bare Si and bare Ge))", "what_changes": "the reaction", "here": "Si₂H₆(g) → SiH₃* + SiH₃*"}, {"series": "dissociative adsorption, as the crystal changes (reaction: Si₂H₆(g) → SiH₃* + SiH₃*; face: (001)-2×1; cover of the other sites: H; strain: that of growth on Si; at the two atoms of one dimer (bare Si and bare Ge))", "what_changes": "the crystal", "here": "Si"}, {"series": "dissociative adsorption, as the face changes (reaction: Si₂H₆(g) → SiH₃* + SiH₃*; crystal: Si; cover of the other sites: H; site's atoms: Si and Ge)", "what_changes": "the face", "here": "(001)-2×1, at the two atoms of one dimer (bare Si and bare Ge)"}, {"series": "dissociative adsorption, as the site changes (reaction: Si₂H₆(g) → SiH₃* + SiH₃*; crystal: Si; face: (001)-2×1; cover of the other sites: H; site's atoms: Si and Ge)", "what_changes": "the site", "here": "at the two atoms of one dimer (bare Si and bare Ge)"}], "method": {"slab": "The slab has 7 atomic layers, and was built at the bulk's r²SCAN+rVV10 lattice constants. Its lowest two layers are held, as is the underside's ending of H. The top's reconstruction and cover were chosen, and weren't tested against others. For this record DFT relaxed all but the 64 held atoms of the slab's 158 (GeSi₁₁₁H₄₆), in a periodic cell of 15.37 by 15.37 Å at 90° (2.36 nm²) that is 27.5 Å high.", "dft": "Plane-wave PAW DFT in our DFT code, with a cutoff of 510 eV (around which the plane waves fade out), the single k-point (0.25, 0.25), Gaussian smearing of 0.02 eV and a dipole correction. Each gas is one molecule in a box, at the same cutoff. Structures were converged on r²SCAN+rVV10's own forces, to 0.03 eV/Å unless a doubt says otherwise, by our optimiser, in which a learned potential only chooses the next point. Each energy is then a single point with a search for lower electronic states, magnetic ones included. The values in HSE06-D3(BJ), rev-vdW-DF2, RPBE and ωB97M-V are such single points on r²SCAN+rVV10's structures, and not those methods' own minima or saddles. RPBE has no dispersion term, so can put a state that dispersion binds, as it does a large adsorbed molecule, far too high.", "search": "Paths were searched with the potential PET-MAD (PET-MAD-S 1.6, learned from r²SCAN without spin), with D3(BJ) added. From 2 choices of reacting atoms it relaxed 117 poses with the bonds half made, tried to climb from 22 of them to saddles, and drove the bonds from 10 other starts, and found 18 paths, repeats included. The choices were of these sorts: SiH₃ goes to the Si atom and SiH₃ to the Ge atom; SiH₃ goes to the Ge atom and SiH₃ to the Si atom. 5 of the lowest paths were then tried in DFT. The record gives one that runs downhill from the gas if there is one, and otherwise the lowest, preferring those without side reactions. Each saddle has a negative curvature in DFT, and was followed down on both sides. A lower path, or another reaction altogether, may exist. Any barrier between the gas and the path's start wasn't searched for in DFT.", "clusters": "A value “on a cluster” is the slab's in ωB97M-V, plus the named method's less ωB97M-V's on H18GeSi10, which is cut from each structure around the reacting atoms, with H on its 12 cut bonds. A gas is its own cluster. Those runs are our DFT code's, all-electron and scalar-relativistic, with the functionals in x2c-TZVPPall with added diffuse functions, and with no counterpoise correction. CCSD(T) is on restricted Hartree–Fock orbitals, with a frozen core and frozen natural orbitals, in x2c-TZVPPall, and MP2 adds the step to x2c-QZVPPall with diffuse functions, without extrapolating. Whatever the cluster leaves out, such as most of a molecule's binding by dispersion, stays the hybrid's. As a test of the cut, the change from r²SCAN+rVV10 to ωB97M-V in the barrier differs by 0.01 eV between cluster and slab, or 1% of that value.", "zero_point_terms": "They are harmonic, from the vibrations of 14 atoms at and around the reacting bonds, with all the others held. Each is for r²SCAN+rVV10's own states, and needn't suit a method whose value is between others.", "warnings": "The optimiser's points go through the program's interface for dynamics, which can warn of a trajectory's energy whenever the search jumps to an unrelated structure. A real change of electronic state at a given structure shows against its single point, and is then listed as a doubt."}, "known_errors": ["This sort of step missed our check against measurements. Against 3 measured activation energies of hydrides' and HCl's sticking on Si(001) and Ge(001), with zero-point terms added and the lowest of our mechanisms for each, r²SCAN+rVV10 was off by 0.33 eV on average (98% of their mean size), and too low in each. On the same structures the error was 0.26 eV (77%) in HSE06-D3(BJ), 0.21 eV (62%) in rev-vdW-DF2, 0.19 eV (57%) in RPBE. An apparent activation energy of sticking is only a rough measure of the saddle's energy from the gas.", "In 94 random steps of this kind, a second search with two to four times the tries found a path more than 0.1 eV lower, or one with no barrier, in 6, where barriers averaged 1.0 eV. Six slower ones hadn't ended, and neither search can find a mechanism that wasn't among its routes.", "On our structures, mostly of non-metals, VASP's single points repeated 133 of r²SCAN+rVV10's barriers to 0.008 eV on average (1% of their mean size), and 159 reaction energies to 0.012 eV (1%). A finer k-mesh moved such values by under 0.01 eV on average (under 1%), and by 0.17 eV at most.", "Energies are electronic ones, extrapolated to no smearing, with no zero-point, thermal or entropy terms and no spin–orbit coupling. They hold for this slab and coverage, and the slab's size wasn't varied for this case."], "reacting_bonds": {"site_and_mechanism": "SiH₃ goes to the Si atom and SiH₃ to the Ge atom", "bonds_to_form": ["Si159–Si11", "Si160–Ge12"], "bonds_to_break": ["Si159–Si160"]}, "outcome": "One saddle was found on the path.", "values": [{"quantity": "barrier", "definition": "The energy of the saddle less that of the adsorbed complex. The path itself starts 0.25 eV above the latter, and no barrier between those two was calculated.", "eV": {"r²SCAN+rVV10": 0.66, "CCSD(T) on a cluster": 0.71, "HSE06-D3(BJ)": 0.57, "rev-vdW-DF2": 0.7, "RPBE": 0.82, "ωB97M-V": 0.66}, "agreement": "The slab's 4 methods with dispersion span 0.13 eV, or 20% of r²SCAN+rVV10's value.", "zero_point_term_to_add_eV": {"r²SCAN+rVV10": 0.01}}, {"quantity": "saddle's energy from the gas", "definition": "The energy of the saddle less that of the reactants apart. It's negative where the saddle lies below the gas's level.", "eV": {"r²SCAN+rVV10": 0.14, "CCSD(T) on a cluster": 0.14, "HSE06-D3(BJ)": -0.13, "rev-vdW-DF2": 0.18, "RPBE": 1.07, "ωB97M-V": 0.02}, "agreement": "The slab's 4 methods with dispersion disagree on the sign, and span 0.31 eV, or 221% of r²SCAN+rVV10's value. RPBE, without dispersion, has the same sign as r²SCAN+rVV10.", "zero_point_term_to_add_eV": {"r²SCAN+rVV10": 0.04}}, {"quantity": "reverse barrier", "definition": "The energy of the saddle less that of the path's end.", "eV": {"r²SCAN+rVV10": 2.55, "CCSD(T) on a cluster": 2.68, "HSE06-D3(BJ)": 2.47, "rev-vdW-DF2": 2.35, "RPBE": 2.61, "ωB97M-V": 2.57}, "agreement": "The slab's 4 methods with dispersion span 0.22 eV, or 9% of r²SCAN+rVV10's value.", "zero_point_term_to_add_eV": {"r²SCAN+rVV10": 0.0}}, {"quantity": "largest rise", "definition": "Each method's own largest rise from one state to a later one, between the reactants and the products, among the states that it calculated. In r²SCAN+rVV10 it's from the adsorbed complex to the saddle.", "eV": {"r²SCAN+rVV10": 0.66, "CCSD(T) on a cluster": 0.71, "HSE06-D3(BJ)": 0.57, "rev-vdW-DF2": 0.7, "RPBE": 1.07, "ωB97M-V": 0.66}, "agreement": "The slab's 4 methods with dispersion span 0.13 eV, or 20% of r²SCAN+rVV10's value.", "zero_point_term_to_add_eV": {"r²SCAN+rVV10": 0.01}}, {"quantity": "adsorption energy", "definition": "The energy of the adsorbed complex less that of the reactants apart. It's negative where the gas binds, before it reacts. Only places near the reacting sites were searched.", "eV": {"r²SCAN+rVV10": -0.52, "CCSD(T) on a cluster": -0.57, "HSE06-D3(BJ)": -0.7, "rev-vdW-DF2": -0.51, "RPBE": 0.25, "ωB97M-V": -0.64}, "agreement": "The slab's 4 methods with dispersion agree on the sign, and span 0.19 eV, or 37% of r²SCAN+rVV10's value. RPBE, without dispersion, has the opposite sign to r²SCAN+rVV10.", "zero_point_term_to_add_eV": {"r²SCAN+rVV10": 0.03}}, {"quantity": "reaction energy", "definition": "The energy of the path's end less that of the reactants apart. It's negative where the step releases energy. The product is the minimum in which this path ends, and may not be the lowest.", "eV": {"r²SCAN+rVV10": -2.41, "CCSD(T) on a cluster": -2.55, "HSE06-D3(BJ)": -2.6, "rev-vdW-DF2": -2.16, "RPBE": -1.54, "ωB97M-V": -2.55}, "agreement": "The slab's 4 methods with dispersion agree on the sign, and span 0.44 eV, or 18% of r²SCAN+rVV10's value. RPBE, without dispersion, has the same sign as r²SCAN+rVV10.", "zero_point_term_to_add_eV": {"r²SCAN+rVV10": 0.04}}], "rate_constants": {"about": "log₁₀ of rates in s⁻¹ over one saddle at one site, by harmonic transition-state theory. Each takes its method's energies, and r²SCAN+rVV10's quantum vibrations of the atoms that the zero-point terms cover, with those under 50 cm⁻¹ raised to that. The spread is that of the methods with dispersion. It isn't the whole error, since tunnelling, other paths, anharmonic motion and the other atoms' entropy are left out. None is given where a barrier is too low for the theory, or from a molecule that the method binds by under 3kT. They haven't been checked against measurements, and aren't rates of growth or etching.", "tables": [{"of": "From the gas over the saddle. It's for a free site and an ideal gas at 1 Torr, and holds while adsorbed molecules mostly desorb again. None is given where they would mostly fill the site.", "rates": [{"celsius": 400, "log10_per_second": {"r²SCAN+rVV10": -0.3, "CCSD(T) on a cluster": -0.3, "HSE06-D3(BJ)": 1.7, "rev-vdW-DF2": -0.6, "RPBE": -7.3, "ωB97M-V": 0.6}, "spread_in_decades": 2.3}, {"celsius": 600, "log10_per_second": {"r²SCAN+rVV10": 0.2, "CCSD(T) on a cluster": 0.2, "HSE06-D3(BJ)": 1.7, "rev-vdW-DF2": -0.1, "RPBE": -5.2, "ωB97M-V": 0.9}, "spread_in_decades": 1.8}, {"celsius": 800, "log10_per_second": {"r²SCAN+rVV10": 0.5, "CCSD(T) on a cluster": 0.5, "HSE06-D3(BJ)": 1.8, "rev-vdW-DF2": 0.3, "RPBE": -3.9, "ωB97M-V": 1.1}, "spread_in_decades": 1.5}, {"celsius": 1000, "log10_per_second": {"r²SCAN+rVV10": 0.7, "CCSD(T) on a cluster": 0.8, "HSE06-D3(BJ)": 1.8, "rev-vdW-DF2": 0.6, "RPBE": -2.9, "ωB97M-V": 1.2}, "spread_in_decades": 1.2}]}, {"of": "From the adsorbed complex over the saddle. The molecule can desorb instead, so this doesn't rank gases by how readily they react.", "rates": [{"celsius": 400, "log10_per_second": {"r²SCAN+rVV10": 6.9, "CCSD(T) on a cluster": 6.5, "HSE06-D3(BJ)": 7.6, "rev-vdW-DF2": 6.6, "RPBE": null, "ωB97M-V": 6.9}, "spread_in_decades": 1.1}, {"celsius": 600, "log10_per_second": {"r²SCAN+rVV10": 8.1, "CCSD(T) on a cluster": 7.8, "HSE06-D3(BJ)": 8.6, "rev-vdW-DF2": 7.9, "RPBE": null, "ωB97M-V": 8.1}, "spread_in_decades": 0.8}, {"celsius": 800, "log10_per_second": {"r²SCAN+rVV10": 8.8, "CCSD(T) on a cluster": 8.6, "HSE06-D3(BJ)": 9.2, "rev-vdW-DF2": 8.6, "RPBE": null, "ωB97M-V": 8.8}, "spread_in_decades": 0.6}, {"celsius": 1000, "log10_per_second": {"r²SCAN+rVV10": 9.3, "CCSD(T) on a cluster": 9.1, "HSE06-D3(BJ)": 9.7, "rev-vdW-DF2": 9.1, "RPBE": null, "ωB97M-V": 9.3}, "spread_in_decades": 0.6}]}, {"of": "Backwards from the path's end over the saddle.", "rates": [{"celsius": 400, "log10_per_second": {"r²SCAN+rVV10": -7.3, "CCSD(T) on a cluster": -8.4, "HSE06-D3(BJ)": -6.8, "rev-vdW-DF2": -5.8, "RPBE": -7.8, "ωB97M-V": -7.5}, "spread_in_decades": 2.6}, {"celsius": 600, "log10_per_second": {"r²SCAN+rVV10": -3.0, "CCSD(T) on a cluster": -3.8, "HSE06-D3(BJ)": -2.5, "rev-vdW-DF2": -1.8, "RPBE": -3.4, "ωB97M-V": -3.1}, "spread_in_decades": 2.0}, {"celsius": 800, "log10_per_second": {"r²SCAN+rVV10": -0.2, "CCSD(T) on a cluster": -0.9, "HSE06-D3(BJ)": 0.1, "rev-vdW-DF2": 0.7, "RPBE": -0.5, "ωB97M-V": -0.4}, "spread_in_decades": 1.6}, {"celsius": 1000, "log10_per_second": {"r²SCAN+rVV10": 1.6, "CCSD(T) on a cluster": 1.1, "HSE06-D3(BJ)": 2.0, "rev-vdW-DF2": 2.4, "RPBE": 1.4, "ωB97M-V": 1.5}, "spread_in_decades": 1.3}]}]}, "notes": ["HSE06-D3(BJ)'s values are less sure, since the program warned of the surface before the step (dispersion reference change)."], "states": {"about": "All of these are r²SCAN+rVV10's, unless a key names another method. An atom's number is its place in the cell, and a bonded neighbour is any atom within about 1.3 times the sum of the covalent radii, which at a saddle can be a mere contact. Energies count from the surface before the step, with any arriving gas far away. An imaginary wavenumber is from DFT's curvature along a direction that the optimiser's model gave, so its size is a lower limit. Stiff vibrations are the harmonic ones above 1300 cm⁻¹, of the atoms around the reacting bonds alone. Bader's charges are left out where their basins were doubtful, and on a slab with covalent bonds between like atoms, where their signs can mislead. Löwdin's are on another scale, and are too positive by the electrons that their orbitals miss, as their mean shows. A slab's gap and edges are those of the whole thin slab at its k-points, surface states and underside included, so they aren't the material's own. Those points omit Γ, so they can overstate even the slab's gap, and serve only to compare states. Where a molecule has no bound empty level, its LUMO is a state of its box. The dipole is the whole cell's, and is positive where its positive end is on top.", "in_order": [{"state": "the surface before the step", "is": "a minimum", "bonded_neighbours_Å": {"Si11": "Si23 2.33, Si27 2.33, Ge12 2.40", "Ge12": "Si11 2.40, Si24 2.46, Si28 2.46"}, "loewdin_charges_e": {"Si11": 0.26, "Ge12": -0.19, "mean of all atoms": 0.04}, "gap_eV": {"r²SCAN+rVV10": 1.22, "HSE06-D3(BJ)": 1.63}, "band_edges_from_the_vacuum_eV": {"r²SCAN+rVV10": {"highest_filled": -5.27, "lowest_empty": -4.05}, "HSE06-D3(BJ)": {"highest_filled": -5.46, "lowest_empty": -3.83}}, "dipole_e_Å": 0.15}, {"state": "the arriving gas", "is": "a molecule of Si₂H₆", "lengths_Å": {"Si159–Si160": 2.34}, "stiff_vibrations_per_cm": [2209, 2214, 2215, 2216, 2224, 2225], "bonded_neighbours_Å": {"Si159": "H164 1.48, H165 1.48, H166 1.48, Si160 2.34", "Si160": "H163 1.48, H162 1.48, H161 1.48, Si159 2.34"}, "loewdin_charges_e": {"Si159": 0.4, "Si160": 0.4, "mean of all atoms": 0.05}, "homo_lumo_gap_eV": {"r²SCAN+rVV10": 7.19, "HSE06-D3(BJ)": 7.45}}, {"state": "the adsorbed complex", "is": "a minimum off the path, the lowest that was found with the gas whole, which may lie at another site", "energy_eV": -0.52, "lengths_Å": {"Si159–Si160": 2.33, "H161–Si11": 1.8, "Si160–Si11": 3.15}, "stiff_vibrations_per_cm": [1838, 2218, 2224, 2234, 2240, 2247], "bonded_neighbours_Å": {"Si11": "H161 1.80, Si27 2.34, Si23 2.35, Ge12 2.46", "Si159": "H164 1.48, H166 1.48, H165 1.48, Si160 2.33", "Si160": "H162 1.48, H163 1.48, H161 1.55, Si159 2.33", "H161": "Si160 1.55, Si11 1.80"}, "loewdin_charges_e": {"Si11": 0.26, "Si159": 0.41, "Si160": 0.49, "H161": -0.09, "mean of all atoms": 0.04}, "gap_eV": {"r²SCAN+rVV10": 1.54, "HSE06-D3(BJ)": 1.97}, "dipole_e_Å": 0.5, "other_bonds_since_the_reactants": "Si11–H161 formed"}, {"state": "the path's start", "is": "a minimum", "energy_eV": -0.27, "lengths_Å": {"Si159–Si11": 4.14, "Si160–Ge12": 3.32, "Si159–Si160": 2.34}}, {"state": "the saddle", "is": "a saddle", "energy_eV": 0.14, "lengths_Å": {"Si159–Si11": 3.29, "Si160–Ge12": 2.73, "Si159–Si160": 2.53}, "angles_deg": {"Si160–Si159–Si11": 111, "Si159–Si160–Ge12": 61}, "imaginary_wavenumber_per_cm": 109, "stiff_vibrations_per_cm": [2111, 2205, 2224, 2232, 2243, 2275], "bonded_neighbours_Å": {"Si11": "Si23 2.39, Si27 2.39, Ge12 2.51", "Ge12": "Si28 2.42, Si24 2.42, Si11 2.51, Si159 2.69, Si160 2.73", "Si159": "H165 1.48, H164 1.48, H166 1.50, Si160 2.53, Ge12 2.69", "Si160": "H161 1.48, H162 1.48, H163 1.48, Si159 2.53, Ge12 2.73"}, "loewdin_charges_e": {"Si11": -0.16, "Ge12": 0.04, "Si159": 0.49, "Si160": 0.47, "mean of all atoms": 0.04}, "gap_eV": {"r²SCAN+rVV10": 1.52, "HSE06-D3(BJ)": 1.97}, "dipole_e_Å": 0.38}, {"state": "the path's end", "is": "a minimum", "energy_eV": -2.41, "lengths_Å": {"Si159–Si11": 2.35, "Si160–Ge12": 2.37, "Si159–Si160": 4.29}, "stiff_vibrations_per_cm": [2195, 2201, 2205, 2205, 2216, 2218], "bonded_neighbours_Å": {"Si11": "Si159 2.35, Si27 2.35, Si23 2.35, Ge12 2.46", "Ge12": "Si160 2.37, Si24 2.40, Si28 2.40, Si11 2.46", "Si159": "H166 1.49, H165 1.49, H164 1.49, Si11 2.35", "Si160": "H162 1.48, H163 1.48, H161 1.49, Ge12 2.37"}, "loewdin_charges_e": {"Si11": 0.03, "Ge12": -0.09, "Si159": 0.4, "Si160": 0.43, "mean of all atoms": 0.04}, "gap_eV": {"r²SCAN+rVV10": 1.98, "HSE06-D3(BJ)": 2.43}, "dipole_e_Å": 0.22}]}, "structures": {"about": "Positions in Å of the reacting groups and the atoms that hold them, with the vacuum along +z. The slab is periodic in its plane, so two bonded atoms may be printed a cell apart. The minima and saddles are r²SCAN+rVV10's.", "the path's start": "Si11 8.16 7.68 15.31; Ge12 10.50 7.68 14.68; Si23 7.80 5.84 13.81; Si24 11.42 5.69 13.72; Si27 7.80 9.53 13.82; Si28 11.43 9.67 13.75; Si159 10.15 9.06 18.67; Si160 12.04 8.23 17.57; H161 11.60 7.41 16.36; H162 12.95 9.27 17.05; H163 12.80 7.25 18.39; H164 9.40 9.99 17.80; H165 9.29 7.93 19.09; H166 10.64 9.79 19.87", "the saddle": "Si11 8.09 7.69 15.29; Ge12 10.55 7.69 14.82; Si23 7.80 5.84 13.80; Si24 11.40 5.70 13.74; Si27 7.80 9.53 13.80; Si28 11.40 9.67 13.74; Si159 10.52 7.72 17.51; Si160 12.79 7.70 16.39; H161 13.40 7.67 15.04; H162 13.20 8.95 17.07; H163 13.20 6.47 17.11; H164 9.76 8.98 17.61; H165 9.78 6.45 17.65; H166 11.54 7.74 18.62", "the path's end": "Si11 8.35 7.69 15.00; Ge12 10.81 7.69 15.05; Si23 7.80 5.76 13.76; Si24 11.42 5.75 13.76; Si27 7.80 9.61 13.76; Si28 11.42 9.63 13.77; Si159 7.35 7.69 17.12; Si160 11.63 7.68 17.27; H161 13.12 7.64 17.26; H162 11.18 8.90 17.99; H163 11.12 6.48 17.99; H164 6.46 8.88 17.26; H165 6.52 6.47 17.30; H166 8.36 7.73 18.20"}, "run_times": ["relaxations with the learned potential PET-MAD and D3(BJ) (158 atoms): 25 s on 8 vCPUs (Intel Xeon).", "r²SCAN+rVV10 relaxation in our DFT code, with the learned potential PET-MAD choosing the steps, 6 runs (158 to 166 atoms): 40 to 180 s each on 16 vCPUs (AMD EPYC).", "r²SCAN+rVV10 single point in our DFT code, with a search for lower electronic states, 9 runs (158 to 166 atoms): 86 to 136 s each on 16 vCPUs (AMD EPYC).", "search for the step's paths with the learned potential PET-MAD and D3(BJ) (166 atoms): 5,671 s on 16 vCPUs (AMD EPYC).", "r²SCAN+rVV10 relaxation of a molecule in our DFT code, with the learned potential PET-MAD choosing the steps (8 atoms): 16 s on 8 vCPUs (AMD EPYC).", "r²SCAN+rVV10 single point of a molecule in our DFT code, with a search for lower electronic states (8 atoms): 25 s on 8 vCPUs (AMD EPYC).", "r²SCAN+rVV10 search for saddles and their ends in our DFT code, with the learned potential PET-MAD choosing the steps (166 atoms): 1,721 s on 16 vCPUs (AMD EPYC).", "rev-vdW-DF2 single point of a molecule in our DFT code, with a search for lower electronic states (8 atoms): 11 s on 8 vCPUs (AMD EPYC).", "RPBE single point of a molecule in our DFT code, with a search for lower electronic states (8 atoms): 6 s on 8 vCPUs (AMD EPYC).", "HSE06-D3(BJ) single point of a molecule in our DFT code, with a search for lower electronic states (8 atoms): 13 s on 8 vCPUs (AMD EPYC).", "ωB97M-V single point of a molecule in our DFT code, with a search for lower electronic states (8 atoms): 54 s on 8 vCPUs (AMD EPYC).", "rev-vdW-DF2 single point in our DFT code, with a search for lower electronic states (158 atoms): 63 s on 16 vCPUs (AMD EPYC).", "RPBE single point in our DFT code, with a search for lower electronic states (158 atoms): 65 s on 16 vCPUs (AMD EPYC).", "HSE06-D3(BJ) single point in our DFT code, with a search for lower electronic states (158 atoms): 22 s on one H200.", "ωB97M-V single point in our DFT code, with a search for lower electronic states (158 atoms): 79 s on one H200.", "rev-vdW-DF2 single points on 3 structures in our DFT code, with a search for lower electronic states (166 atoms): 203 s on 16 vCPUs (AMD EPYC).", "RPBE single points on 3 structures in our DFT code, with a search for lower electronic states (166 atoms): 159 s on 16 vCPUs (AMD EPYC).", "HSE06-D3(BJ) single points on 3 structures in our DFT code, with a search for lower electronic states (166 atoms): 66 s on one H200.", "ωB97M-V single points on 3 structures in our DFT code, with a search for lower electronic states (166 atoms): 221 s on one H200.", "r²SCAN+rVV10 force constants by finite differences in our DFT code, 4 runs (158 to 166 atoms): 364 to 1,148 s each on 16 vCPUs (AMD EPYC).", "r²SCAN+rVV10 force constants by finite differences in our DFT code (8 atoms): 80 s on 8 vCPUs (AMD EPYC).", "single points of a molecule or a capped cluster in HSE06-D3(BJ), ωB97M-V, r²SCAN+rVV10, in a triple-zeta basis, in our DFT code, 5 runs (8 to 29 atoms): 5 to 41 s each on 8 vCPUs (AMD EPYC).", "CCSD(T) of a molecule or a capped cluster in a triple-zeta basis, with MP2 in a quadruple-zeta one, in our DFT code, 4 runs (21 to 29 atoms): 63 to 269 s each on 32 vCPUs (AMD EPYC).", "CCSD(T) of a molecule or a capped cluster in a triple-zeta basis, with MP2 in a quadruple-zeta one, in our DFT code (8 atoms): 6 s on 8 vCPUs (AMD EPYC)."]}